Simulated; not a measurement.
{"formula": "La4FeSb2S10", "space_group": "Pbcm", "property": "relaxed structure and ground state", "method": {"name": "r²SCAN+D3", "program": "dft", "in_general": "The crystal is relaxed with density functional theory in a plane-wave PAW code, using r²SCAN+D3, with spin. That is r²SCAN, a meta-GGA functional, with the D3(BJ) correction for dispersion forces. DFT starts from a learned potential's guess (PET-MAD or PET-OMat) where that lies near the starting structure, and from the starting structure too where the guess goes far. A few collinear magnetic orders are tried wherever a moment survives, and the relaxation keeps the starting symmetry unless such an order lowers it. All this is at 0 K, for perfectly ordered crystals, without zero-point energy, spin–orbit coupling or a Hubbard U. D3 adds an attraction between pairs of atoms, whose strength goes by their elements and their numbers of neighbours. It is used with Becke–Johnson damping and without its three-body term. D4 has one, but its pair terms differ too, since they depend on charges and have other fitted numbers. In the binding between layers, chains or molecules, that difference outweighed the triples in about half of 38 crystals that we compared. For some elements the pairs' strength can change abruptly with the number of neighbours, which put steps of up to 75 meV per atom in the energies of their measured crystals as we scaled the cells. Such steps turned up with Cr, Mn, Fe, Co, Ni, Ge, Mo, Tc, Ru, Pd, In, Sn, W, Re, Tl and Pb, though seldom with some of them."}, "notes": ["The dispersion term of r²SCAN+D3 can change abruptly with an atom's number of neighbours. As we scaled measured crystals' cells, this put steps of up to 43 meV per atom in the energies of some with Fe. We didn't check this crystal or its elements' references for such a step. One could make its cell and energy wrong."], "caution": "Some of these results are doubtful; see the notes after them.", "structure": {"cell": {"a": 15.02, "b": 7.618, "c": 13.259}, "sites": [["La", "4c", 0.1243, 0.25, 0], ["La", "4c", 0.626, 0.25, 0], ["La", "4d", 0.1904, 0.618, 0.25], ["La", "4d", 0.4368, 0.3761, 0.25], ["Fe", "4c", 0.3775, 0.25, 0], ["Sb", "4d", 0.036, 0.9542, 0.25], ["Sb", "4d", 0.284, 0.0466, 0.25], ["S", "4d", 0.1259, 0.237, 0.25], ["S", "4d", 0.374, 0.7593, 0.25], ["S", "8e", 0.044, 0.5762, 0.1041], ["S", "8e", 0.2081, 0.5876, 0.6044], ["S", "8e", 0.2909, 0.0776, 0.6011], ["S", "8e", 0.4637, 0.0859, 0.1044]], "relaxed_in": "r²SCAN+D3", "starting_structure": "a measured one from the Crystallography Open Database", "before_relaxation": {"space_group": "Pbcm", "cell": {"a": 15.066, "b": 7.59, "c": 13.341}, "sites": [["La", "4c", 0.1226, 0.25, 0], ["La", "4c", 0.627, 0.25, 0], ["La", "4d", 0.1897, 0.6206, 0.25], ["La", "4d", 0.4372, 0.377, 0.25], ["Fe", "4c", 0.3756, 0.25, 0], ["Sb", "4d", 0.0354, 0.9549, 0.25], ["Sb", "4d", 0.2842, 0.0488, 0.25], ["S", "4d", 0.125, 0.2397, 0.25], ["S", "4d", 0.3734, 0.7597, 0.25], ["S", "8e", 0.0436, 0.5775, 0.1047], ["S", "8e", 0.2082, 0.5843, 0.6052], ["S", "8e", 0.2897, 0.0763, 0.6024], ["S", "8e", 0.4647, 0.0863, 0.1049]]}}, "values": {"volume_Å3_per_atom": 22.31, "density_g_per_cm3": 5.15, "formation_energy_eV_per_atom": -1.68, "band_gap_eV": 0.34, "least_direct_gap_eV": 0.34, "magnetic_order": "antiferromagnetic", "net_spin_moment_μB_per_formula_unit": 0.0, "largest_atomic_spin_moment_μB": 3.16}, "measured": ["Measured at an unlisted temperature: a = 15.066 Å, b = 7.590 Å and c = 13.341 Å (Zhao et al., Inorganic Chemistry, 2009; COD 4303798). The relaxed volume is 0.6% smaller. In the measured cell, the relaxed fractional coordinates put every atom within 0.03 Å of its measured place."], "notes_on_the_results": {"notes": ["Relaxed La₄FeSb₂S₁₀: space group Pbcm, 68 atoms in the primitive cell, 22.31 Å³ per atom, 5.15 g/cm³", "Neighbours: La1 and La2 have 10 S at 3.07 to 3.32 Å. La3 has 8 S at 2.90 to 3.06 Å and 3 Sb (1 at 3.45, 1 at 3.56 and 1 at 3.62 Å). La4 has 8 S at 2.92 to 3.07 Å and 1 Sb at 3.40 Å. Fe has 4 S (2 at 2.27 and 2 at 2.28 Å) [FeS₄ tetrahedron]. Sb1 has 8 S (3 at 2.46 to 2.54 and 5 at 2.94 to 3.47 Å) and 1 La at 3.45 Å. Sb2 has 6 S (4 at 2.46 to 2.78 and 2 at 3.33 Å) and 1 La at 3.40 Å [2 more S at 3.48 Å]. S1 has 3 Sb (1 at 2.54, 1 at 2.78 and 1 at 2.94 Å) and 3 La (1 at 3.06 and 2 at 3.32 Å). S2 has 1 Sb at 2.57 Å and 5 La at 2.96 to 3.32 Å. S3 has 1 Sb at 2.46 Å and 3 La (1 at 2.95, 1 at 3.09 and 1 at 3.17 Å). S4 has 2 Sb at 2.46 and 3.24 Å and 3 La (1 at 2.97, 1 at 3.11 and 1 at 3.18 Å). S5 has 1 Fe at 2.28 Å and 4 La at 2.90 to 3.13 Å. S6 has 1 Fe at 2.27 Å, 4 La at 2.92 to 3.21 Å and 1 Sb at 3.33 Å. The shortest La–Fe distance is 3.56 Å, Sb–Sb 3.79 Å and Fe–Sb 3.92 Å.", "Formation energy: −1.680 eV per atom, from double hcp La (space group P6_3/mmc), ferromagnetic bcc Fe (space group Im-3m), rhombohedral Sb (space group R-3m) and orthorhombic S₈ (space group Fddd).", "Magnetism: antiferromagnetic, with no net moment. Spins are opposed in all of the Fe–Fe pairs at 5.30 Å and in none at 6.63 Å. The spins form alternating (010) layers, 3.8 Å apart. The moments within atomic spheres, whose radii are about 0.4 of each atom's shortest bond and so grow with it, are Fe ±3.16, S5 ±0.05, S6 ±0.06 μB.", "This is the lowest state found from 16 collinear starts. On the structure relaxed from parallel spins, rougher runs with fewer k-points give the states these energies in meV per Fe, by the share of Fe–Fe pairs that are opposed: all at 5.31 Å, none at 6.62 Å and none at 11.98 Å, −8.0; this order (all at 5.31 Å, none at 6.62 Å and all at 11.98 Å), −8.0; all at 5.31 Å, half at 6.62 Å and none at 11.98 Å, −3.9; all at 5.31 Å, half at 6.62 Å and all at 11.98 Å, −3.9; parallel, 0. With each relaxed and with the full k-points, this state lies 10.3 meV per Fe below parallel spins. The order that is lowest in the list has no final run to set against this one, so the pattern of the opposed spins is in doubt. The list leaves out further states, from −3.7 up. In the list, the state at 0 is a metal.", "Band gap (r²SCAN+D3): 0.34 eV, direct, at Γ."], "on_the_method": {"caveats": ["The order that is lowest in the list has no final run to set against this one, so the pattern of the opposed spins is in doubt."]}}, "run_times": {"this_calculation": ["The learned potential PET-OMat, first guess at the structure, which DFT may not use (68 atoms): 11 s on 4 vCPUs (AMD EPYC).", "r²SCAN+D3 single point, 20 runs: from 54 s (68 atoms, 24 k-points, light settings) to 5.2 min (136 atoms, 16 k-points, spin-polarised, light settings) on 16 vCPUs, summing to 48 min.", "r²SCAN+D3 relaxation, 2 runs (68 atoms, spin-polarised): 3.1 min (16 k-points, 6 steps) and 17 min (45 k-points, 10 steps) on 16 vCPUs.", "r²SCAN+D3 single point with band energies, 2 runs (68 atoms, 45 k-points, spin-polarised): 7.9 min (bands at 40 k-points) and 12 min (bands at 4 k-points) on 16 vCPUs (Intel Xeon).", "s-dftd3, D3 dispersion energies at several volumes (68 atoms): 1 s on 4 vCPUs (AMD EPYC).", "Together these used 24 vCPU-hours."]}}